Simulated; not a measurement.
{"step": "Ta(CH3)3Cl2* + SiH3* → Ta(CH3)3Cl* + SiH3Cl*", "face": "TaSi₂(10-12)", "about": "Part of a network of reactions for the thermal atomic layer deposition of TaSi2 on itself. The slab was cut from the crystal at rev-vdW-DF2's lattice (a = 4.800, c = 6.586 Å), and is 7.6 Å thick, with its lowest 52% of atoms held and Si outermost. In rev-vdW-DF2 it had the lowest surface energy of 24 endings of 6 low-index faces that aren't polar, each in its smallest cell, at chemical potentials midway between those of the film's equilibria with its two neighbouring solids. In rev-vdW-DF2's tests of this slab with Cl, CO and an adatom, a finer k-mesh than the energies' moved an energy of adsorption by up to 0.009 eV (0.6%), a wider cell (where the site was the same) by 0.01 eV (0.7%), and more held layers by 0.06 eV (3.8%), where the percentages are of those energies' mean size.", "method": "Plane-wave PAW DFT in our DFT code. rev-vdW-DF2 made the structures and vibrations, from starts that learned potentials proposed, and r²SCAN+rVV10, optB88-vdW and RPBE are single points on those structures. optB88-vdW is close kin to rev-vdW-DF2, so their agreement shows little, and RPBE has no dispersion, so it binds large fragments too weakly. A star marks what is adsorbed. Each fragment is alone in its cell on a clean face, where a film that grows is crowded and rough. Energies are electronic, with no zero-point energy unless they say so. The slab is Ta27Si60, with its lowest 45 atoms held, in a cell of 1.53 nm² by 25 Å, with a dipole correction. Its k-mesh is 2×2 shifted for structures and 3×3 shifted for energies, which are extrapolated from a Gaussian smearing of 0.2 eV. Each energy had a search for lower electronic states. rev-vdW-DF2's also tested for a magnet, and the other methods have spin only where it found one. Wavenumbers are with the slab held still, so by the reduced mass the stretch of a bond to one of its atoms is too low, by up to about half where that atom is much the lighter. Reactants and products are each at their lowest found, and apart, from runs that aren't among those timed here. For a metal complex that any cycle doses, a whole silane, H2, O2, O3 and N2O, that is only among the forms in which it lands from the gas. Atoms count as bonded within 1.22 times the sum of their covalent radii plus 0.1 Å, and hollows of different stacking aren't told apart.", "search": "The learned potential PET-MAD began 18 scans and 40 guesses with the bonds half made, and refined the lowest, which it also tried at 24 other places. Another learned potential climbed from 32 copies of the lowest tops. DFT tried 3 of the lowest paths, and a lower one may exist. Moves between sites and conformers are taken to be faster than the step. One calculator jumped between all these structures, which is the likely cause of any warning on its trajectory's energy.", "known_errors": ["Against 15 barriers of small molecules on Ru, Rh, Ir and NiAl, derived from measurements (three are those of functionals that match molecular beams, one of them RPBE), the mean absolute error was 0.41 eV (46% of the mean size) in rev-vdW-DF2, 0.50 (55%) in r²SCAN+rVV10, 0.35 (39%) in optB88-vdW and 0.16 (18%) in RPBE. On average rev-vdW-DF2 put the 7 from the gas 0.56 eV (77%) too low, the 5 splittings on the surface 0.29 eV (31%) too low and the 3 recombinations 0.28 eV (22%) too high. In rev-vdW-DF2, 29 differences between them of over 0.2 eV (0.87 on average) were 58% off, and 86% had the right sign. So rev-vdW-DF2 missed our pass mark (0.2 eV and 25%, with differences under 50% off and 85% right in sign). RPBE met it. Trends between faces are barely tested. No measured case had a halogen, a precursor or a large ligand, or was on Mo or a silicide.", "In all 26 whole reactions that were checked against tabulated enthalpies (of metal halides, carbonyls and RuO₄), all four methods put the way from the gaseous precursor to the film too far uphill, by a mean 1.6 to 1.9 eV a molecule (47% to 57% of the mean size). Their spread doesn't show this error, and how it's shared among the steps is unknown.", "A random 162 steps were searched again on PET-MAD alone, about three times as hard and from another seed. In rev-vdW-DF2 its top was over 0.1 eV lower (about 14% of a typical barrier) in 24, and that much higher in 11. Only 10 of the lower ones were converged saddles that lead to the products, and those were at most 0.5 eV lower.", "As a test of the program alone, VASP made r²SCAN+rVV10 single points on the same structures for 1099 steps of smaller fragments without spin. Its barriers differed from our DFT code's by a mean 0.004 eV (0.6% of their mean size), and by at most 0.03."], "outcome": "The top is a saddle that was converged on DFT's forces, with a negative curvature along its mode. DFT relaxations from its two sides gave the structures before and after it. Those could stop at 0.05 eV/Å, so either may be a shelf and no true minimum.", "top_above_the_reactants_eV": {"rev-vdW-DF2": 1.39, "r²SCAN+rVV10": 1.47, "optB88-vdW": 1.38, "RPBE": 1.29, "range": "0.18 eV, 13% of their mean size (0.09 eV without RPBE)"}, "reaction_energy_eV": {"rev-vdW-DF2": 0.38, "r²SCAN+rVV10": 0.38, "optB88-vdW": 0.49, "RPBE": -0.19, "range": "0.68 eV, 189% of their mean size (0.11 eV without RPBE)", "signs": "differ, but only by RPBE's"}, "rates": {"about": "By transition-state theory, at kT/h over the highest in free energy of the top and the two sides, with no tunnelling, diffusion or count of equivalent paths. Where two fragments meet, a constant is per site, and is to be multiplied by both coverages. The adsorbate's atoms vibrate harmonically on a rigid slab, with imaginary modes and those under 50 cm⁻¹ raised to that, which understates the entropy of what is loosely bound.", "°C": [200, 300, 400], "forward": {"rev-vdW-DF2_zero_point_change_to_the_top_eV": -0.04, "rev-vdW-DF2_prefactor_over_the_top_at_300_°C_per_s": "2.1e+13", "log10_rate_constant_per_s": {"rev-vdW-DF2": [-1.1, 1.5, 3.3], "r²SCAN+rVV10": [-1.9, 0.8, 2.7], "optB88-vdW": [-1.0, 1.6, 3.4], "RPBE": [0.0, 2.3, 4.0], "range": [1.9, 1.5, 1.3], "range_without_RPBE": [0.9, 0.8, 0.7]}}, "backward": {"rev-vdW-DF2_zero_point_change_to_the_top_eV": 0.05, "rev-vdW-DF2_prefactor_over_the_top_at_300_°C_per_s": "3.2e+11", "log10_rate_constant_per_s": {"rev-vdW-DF2": [0.3, 2.2, 3.6], "r²SCAN+rVV10": [-0.6, 1.5, 3.0], "optB88-vdW": [1.5, 3.3, 4.5], "RPBE": [-4.7, -1.9, 0.1], "range": [6.2, 5.2, 4.4], "range_without_RPBE": [2.1, 1.8, 1.5]}}}, "in_rev-vdW-DF2": {"apart": {"Ta(CH3)3Cl2*": "Ta to 3 Si and 3 Ta; C to 1 Si; C to 1 Ta; H to 1 Ta; Cl to 1 Ta (×2)", "SiH3*": "Si to 1 Si and 1 Ta; H to 1 Ta", "Ta(CH3)3Cl*": "Ta to 5 Si and 2 Ta; C to 1 Ta; H to 1 Ta; Cl to 1 Si", "SiH3Cl*": "Si to 1 Si and 2 Ta; H to 1 Ta (×2)"}, "along_the_path": {"before": {"eV_against_the_top_on_the_structures_mesh": -1.16, "parting_Ta1–Cl14_Å": 2.49, "forming_Cl14–Si16_Å": 3.8, "bonded": "Ta to 3 Si and 3 Ta; C to 1 Ta; H to 1 Ta (×2); C to 1 Si; Cl to 1 Ta (×2); Si to 1 Si and 1 Ta"}, "top": {"eV_against_the_top_on_the_structures_mesh": 0.0, "parting_Ta1–Cl14_Å": 3.98, "forming_Cl14–Si16_Å": 2.41, "bonded": "Ta to 3 Si and 3 Ta; C to 1 Ta; H to 1 Ta (×2); C to 1 Si; Cl to 1 Ta (×2); Si to 1 Si and 1 Ta"}, "after": {"eV_against_the_top_on_the_structures_mesh": -0.24, "parting_Ta1–Cl14_Å": 4.78, "forming_Cl14–Si16_Å": 2.14, "bonded": "Ta to 3 Si and 3 Ta; C to 1 Ta; H to 1 Ta; C to 1 Si; Cl to 1 Ta; Si to 1 Si and 1 Ta; H to 1 Si and 1 Ta"}}, "at_the_top": {"bonds_to_the_slab_Å": {"Ta1–Si(s)": [2.48, 2.49, 2.87], "Ta1–Ta(s)": [3.17, 3.18, 3.19], "C6–Ta(s)": [2.54], "H7–Ta(s)": [2.1], "C10–Si(s)": [1.97], "Cl14–Ta(s)": [3.07], "Cl15–Ta(s)": [2.53], "Si16–Si(s)": [2.53], "Si16–Ta(s)": [2.72], "H19–Ta(s)": [1.92]}, "own_bonds_Å": {"Ta1–C2": 2.21, "Ta1–C6": 2.24, "C6–H7": 1.15, "Ta1–Cl15": 2.57, "Cl14–Si16": 2.41, "Si16–H17": 1.49, "Si16–H18": 1.49, "Si16–H19": 1.7}, "bader_charge_e": -1.27, "bader_charges_e": {"Ta1": 1.42, "C2": -0.43, "C6": -0.54, "C10": -0.65, "Cl14": -0.65, "Cl15": -0.62, "Si16": 1.94}, "work_function_eV": {"clean": 4.94, "with_it": 4.75}, "d_band_centre_of_the_bonded_atoms_when_clean_eV": 0.62, "largest_move_of_a_slab_atom_Å": 0.58, "wavenumbers_cm-1": "75i 74 81 100 105 119 122 129 144 164 172 188 210 228 231 253 271 281 317 365 388 437 450 456 463 542 580 616 649 679 694 712 725 773 878 1131 1164 1203 1254 1300 1375 1381 1384 1395 1400 1420 2130 2148 2412 2902 2909 2959 2972 2978 3006 3022 3029", "structure_Å": "Ta1 0.00 0.00 0.96; C2 0.33 -0.37 3.12; H3 -0.09 -1.32 3.46; H4 0.00 0.42 3.81; H5 1.43 -0.43 3.21; C6 0.88 1.98 1.52; H7 1.16 2.95 0.98; H8 1.77 1.78 2.14; H9 0.09 2.38 2.18; C10 -2.19 1.68 1.68; H11 -2.10 2.75 1.90; H12 -3.23 1.34 1.73; H13 -1.65 1.13 2.47; Cl14 3.84 0.08 2.01; Cl15 -2.14 -1.34 1.42; Si16 5.00 2.19 1.82; H17 4.06 3.04 2.60; H18 6.04 1.62 2.71; H19 5.98 3.40 1.17; Si(s) 0.33 -0.21 -1.87; Ta(s) 1.14 2.24 -0.99; Ta(s) -2.03 -1.30 -1.10; Ta(s) 2.62 -0.65 -0.71; Si(s) -1.60 1.51 -0.19; Si(s) 0.54 -2.26 0.12; Ta(s) 5.80 2.90 -0.68; Si(s) 3.54 1.74 -0.20"}}, "notes": ["Past the top further bonds part, to give Ta(CH3)2Cl* + SiH3Cl* + CH3*, so the path doesn't end at the equation's products, and any backward rate follows only from detailed balance."], "run_times": ["a search for a fragment's poses with the learned potential PET-MAD (102 atoms): 1,146 s on 16 vCPUs (AMD EPYC).", "a search for a step's saddles with the learned potential PET-MAD (106 atoms): 2,541 s on 16 vCPUs (Intel Xeon).", "rev-vdW-DF2 search for a saddle and its ends in our DFT code, with the learned potential PET-MAD choosing the steps, 2 runs (106 atoms): 782 to 1,544 s each on 16 vCPUs (AMD EPYC, Intel Xeon).", "rev-vdW-DF2 relaxation of a slab in our DFT code (87 atoms): 36 s on 16 vCPUs (AMD EPYC).", "rev-vdW-DF2 single point on a slab in our DFT code, with a search for lower electronic states, 3 runs (87 to 106 atoms): 24 to 560 s each on 16 vCPUs (AMD EPYC).", "r²SCAN+rVV10 single point on a slab in our DFT code, with a search for lower electronic states, 2 runs (87 to 106 atoms): 135 to 324 s each on 16 vCPUs (AMD EPYC, Intel Xeon).", "optB88-vdW single point on a slab in our DFT code, with a search for lower electronic states, 2 runs (87 to 106 atoms): 43 to 104 s each on 16 vCPUs (AMD EPYC).", "RPBE single point on a slab in our DFT code, with a search for lower electronic states, 2 runs (87 to 106 atoms): 48 to 91 s each on 16 vCPUs (AMD EPYC).", "searches for saddles and their ends with a learned potential, and not DFT (106 atoms): 46 s on one shared H100.", "rev-vdW-DF2 force constants of an adsorbate by finite differences in our DFT code, 4 runs (106 atoms): 403 to 1,303 s each on 16 vCPUs (AMD EPYC, Intel Xeon)."]}